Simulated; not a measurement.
{"formula": "Sn3Te3Se", "space_group": "P2_1/m", "property": "Mössbauer parameters", "of": {"nucleus": "119Sn"}, "method": {"name": "r²SCAN+rVV10", "program": "dft", "known_error": "In our tests its isomer shifts missed 27 measured ones by 0.12 mm/s on average, and its splittings were typically a quarter off, and too large for tin(II)."}, "notes": ["The parameters are for atoms at rest. Velocities are for the γ ray of 23.87 keV. The splitting has the sign of eQVzz, for the excited level's tabulated quadrupole moment Q of −132 mb (Stone, IAEA, INDC(NDS)-0833, 2021). A site's number counts its element's sites in the structure's order.", "The isomer shift is against CaSnO₃ or SnO₂, from the density at the nucleus by a straight line that is fitted to the measured shifts of 27 sites. How well it ranks similar crystals hasn't been tested.", "Spin–orbit coupling is left out, which can move the gradients at and beside Sn and Te. In our tests it moved some heavy elements' by next to nothing, and Bi's in Bi₂Se₃ by over half."], "structure": {"cell": {"a": 8.576, "b": 4.211, "c": 11.983, "beta": 90.74}, "sites": [["Sn", "2e", 0.1233, 0.25, 0.1256], ["Sn", "2e", 0.1205, 0.25, 0.6225], ["Sn", "2e", 0.6305, 0.25, 0.627], ["Te", "2e", 0.1335, 0.25, 0.876], ["Te", "2e", 0.6244, 0.25, 0.3575], ["Te", "2e", 0.632, 0.25, 0.8755], ["Se", "2e", 0.1247, 0.25, 0.3737]], "relaxed_in": "r²SCAN+rVV10", "starting_structure": "a calculated one from the Alexandria database"}, "values": {"sites": {"Sn1": {"isomer_shift_mm_per_s": 2.46, "quadrupole_splitting_mm_per_s": -0.75, "Vzz_1e21_V_per_m2": 9.09, "asymmetry": 0.11, "Vzz_axis": "along c (along its bonds to Se and Te)"}, "Sn2": {"isomer_shift_mm_per_s": 3.32, "quadrupole_splitting_mm_per_s": -0.13, "Vzz_1e21_V_per_m2": 1.55, "asymmetry": 0.38, "Vzz_axis": "at 37° to its shortest bond (to Se)"}, "Sn3": {"isomer_shift_mm_per_s": 3.14, "quadrupole_splitting_mm_per_s": 0.62, "Vzz_1e21_V_per_m2": -7.43, "asymmetry": 0.08, "Vzz_axis": "towards a neighbouring Te"}}, "mean_isomer_shift_mm_per_s": 2.97}, "ground_state": {"method": "r²SCAN+rVV10", "program": "dft", "energy_above_hull_meV_per_atom": 54, "magnetic_order": "none"}, "notes_on_the_results": {"notes": ["At Sn2, a coarser mesh of k-points changes the quadrupole splitting by 0.01 mm/s.", "By Löwdin's projections, Sn1's valence shell holds 1.60 s and 2.15 p electrons, of which the p orbital along the axis of Vzz holds 0.66 electrons, and the two across it 0.74 each on average; Sn2's valence shell holds 1.80 s and 1.94 p electrons, of which the p orbital along the axis of Vzz holds 0.64 electrons, and the two across it 0.65 each on average; Sn3's valence shell holds 1.77 s and 2.01 p electrons, of which the p orbital along the axis of Vzz holds 0.73 electrons, and the two across it 0.64 each on average. These counts move charge from anions to cations, so they compare only between sites with like neighbours, and to about 0.03 electron. In our tests an imbalance of under 0.2 electron followed the gradient poorly. In a few test crystals an s electron was worth about +3.6 mm/s of shift, and a p electron −0.4."]}, "run_times": {"this_property": ["r²SCAN+rVV10 single point with electric field gradients, 2 runs (14 atoms): 18 s (192 k-points) and 31 s (432 k-points) on 16 vCPUs (AMD EPYC).", "r²SCAN+rVV10 single point (14 atoms, 192 k-points): 30 s on 16 vCPUs (AMD EPYC).", "Together these used 21 vCPU-minutes."]}}